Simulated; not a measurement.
{"material": "amorphous C₆₁B₃₉ at 2.455 g/cm³", "family": "covalent amorphous films", "design": {"base": "B", "second": "C", "second_percent": 61, "third": null, "third_percent": 0, "fourth": null, "fourth_percent": 0, "packing": 81}, "nominal_atomic_percent": {"B": 39.0, "C": 61.0}, "method": "One cell of this glass, which learned potentials quenched from the melt and DFT then relaxed. One cell's values scatter about the glass's. Springs hindered gas molecules from forming while it was hot, and where there is Si they also hinder any O from bonding to C or H. The density is an input. So fast a quench leaves far more dangling bonds than a real film has, and the composition may really crystallise or unmix. VASP then calculated the cells in r²SCAN+rVV10 at one k-point, without spin. A cell counts as relaxed if no force is over 0.15 eV/Å. A learned potential proposes how the ions follow a strain or a field, and directions in which it slides are pinned. That can leave one cell's modulus a fifth too high. The moduli are Voigt's averages, an upper bound. Neighbours are counted within 0.4 Å of the sum of their covalent radii but not across four-membered rings, and their means are over the atoms other than hydrogen. The mean bond length averages each kind of bond's median, and leaves out bonds to hydrogen. The formation energy is from the elements' crystals and molecules, whose runs had their own cutoff and k-meshes, with no correction. The electrons' responses are plain r²SCAN's. The spectrum is of independent electrons on a finer mesh, with the empty bands raised by HSE06's shift. The index is at 633 nm, from ε∞ in a finite field, with that spectrum's dispersion. A defect's absorption can pull a cell's index below √ε∞.", "check_against_measurements": {"summary": "Against measurements on deposited films, at their measured densities, this method's mean error, and its root-mean-square error in a change, were: Young's modulus 15% high and 31% (9 cases, and 4 with no value); index 31% high and 76% (10 cases, and 7 with no value); dielectric constant κ 4% low and 23% (13 cases, and 1 with no value). Over amorphous materials of all sorts, they were 1% high and 2% for 50 bond lengths, and 1% high and 13% for 53 coordination numbers. The index did no better than predicting no change. No formation energy or thermal conductivity was compared.", "properties": {"Young's modulus": {"bar": "missed, with an error in a change of 31%, against a bar of 22% and 143% for predicting no change", "least_change_taken_as_resolved": "37%"}, "dielectric constant κ": {"bar": "missed, with an error in a change of 23%, against a bar of 15% and 40% for predicting no change", "least_change_taken_as_resolved": "27%"}, "mean bond length": {"bar": "missed, with an error in a change of 2.7% among films, against a bar of 2% and 22% for predicting no change", "least_change_taken_as_resolved": "4%"}, "mean coordination number": {"bar": "missed, with an error in a change of 13% (15% among films), against a bar of 10% and 69% for predicting no change", "least_change_taken_as_resolved": "17%"}}, "failed": {"refractive index": "an error in a change of 76%, against a bar of 3.5% and 18% for predicting no change"}}, "atoms_in_the_cell": {"B": 38, "C": 60}, "density_g_per_cm3": 2.455, "youngs_modulus_gpa": 314.298, "mean_coordination": 3.653, "mean_bond_length_angstrom": 1.566, "formation_energy_ev_per_atom": 0.418, "pressure_gpa": 5.233, "bulk_modulus_gpa": 207.564, "shear_modulus_gpa": 125.958, "failures": [], "structure_from_the_learned_potential": {"cubic_cell_side_angstrom": 9.147, "positions_angstrom": {"B": [[4.896, 5.042, 0.619], [9.028, 3.307, 5.792], [1.533, 3.464, 8.612], [3.39, 6.117, 2.37], [0.011, 0.312, 2.687], [4.029, 2.902, 4.332], [3.25, 7.954, 4.107], [4.516, 5.863, 7.331], [9.014, 0.093, 5.383], [9.038, 7.609, 0.451], [1.187, 7.795, 7.24], [2.927, 3.677, 2.011], [1.457, 0.031, 0.242], [7.264, 6.158, 1.327], [7.784, 1.535, 4.144], [5.456, 6.178, 3.532], [3.296, 7.562, 6.51], [7.903, 5.61, 3.584], [6.963, 8.023, 3.153], [2.723, 0.8, 2.478], [5.971, 4.06, 6.267], [9.098, 5.589, 8.486], [6.114, 1.185, 2.677], [7.756, 4.638, 0.539], [1.299, 2.56, 3.412], [5.996, 0.15, 7.216], [5.864, 2.395, 6.139], [0.379, 2.43, 0.603], [6.841, 5.01, 8.064], [7.325, 7.327, 7.664], [1.588, 6.666, 4.761], [2.683, 5.587, 8.723], [6.756, 3.611, 4.658], [0.697, 5.63, 1.921], [8.3, 5.36, 6.012], [6.742, 8.866, 0.473], [3.061, 1.869, 0.518], [6.9, 2.383, 8.649]], "C": [[5.974, 6.084, 5.137], [0.277, 8.222, 1.849], [4.667, 3.624, 8.408], [1.992, 6.659, 6.272], [4.104, 4.768, 1.949], [2.767, 3.136, 3.471], [9.049, 3.358, 3.182], [1.637, 7.897, 3.845], [4.355, 2.385, 9.02], [8.887, 2.465, 7.054], [7.377, 0.514, 5.17], [6.803, 1.166, 6.432], [8.008, 5.911, 7.401], [5.495, 0.183, 8.703], [0.881, 5.33, 4.442], [1.48, 5.351, 6.73], [3.447, 8.167, 0.437], [2.456, 6.989, 0.299], [6.355, 5.449, 0.35], [7.906, 3.099, 0.707], [8.287, 2.919, 4.462], [7.813, 1.551, 7.46], [4.411, 2.046, 5.598], [1.335, 7.732, 8.77], [0.523, 1.094, 8.816], [8.772, 5.858, 0.837], [1.386, 4.959, 8.111], [5.497, 1.579, 8.958], [4.483, 8.241, 8.716], [6.261, 7.47, 5.499], [1.304, 7.523, 2.47], [4.018, 4.912, 8.441], [0.16, 8.81, 6.798], [5.09, 2.225, 2.985], [6.73, 0.039, 2.029], [0.784, 2.306, 7.994], [4.111, 6.999, 3.355], [6.047, 3.551, 7.771], [5.192, 5.341, 6.103], [2.813, 0.298, 0.978], [3.679, 2.008, 2.863], [0.179, 4.923, 3.22], [3.941, 0.813, 5.666], [8.29, 2.611, 1.999], [5.502, 3.522, 3.612], [1.966, 3.014, 0.884], [4.642, 7.369, 7.521], [5.956, 7.833, 6.862], [7.903, 8.311, 8.776], [5.076, 4.714, 3.007], [7.218, 5.221, 4.931], [2.024, 6.463, 1.764], [1.345, 1.038, 3.255], [0.692, 4.657, 5.707], [3.495, 8.747, 5.509], [6.88, 8.386, 4.658], [6.97, 6.547, 2.768], [8.604, 0.365, 7.993], [7.83, 1.274, 2.577], [0.852, 9.145, 4.172]]}}, "structure_relaxed_by_dft": {"cubic_cell_side_angstrom": 9.147, "positions_angstrom": {"B": [[4.882, 5.005, 0.633], [8.997, 3.305, 5.762], [1.469, 3.499, 8.618], [3.368, 6.102, 2.411], [9.113, 0.281, 2.69], [3.906, 3.022, 4.392], [3.313, 7.923, 4.135], [4.534, 5.868, 7.362], [9.006, 0.078, 5.387], [9.028, 7.627, 0.493], [1.197, 7.799, 7.269], [2.885, 3.654, 2.001], [1.51, 0.083, 0.134], [7.28, 6.191, 1.287], [7.753, 1.527, 4.069], [5.489, 6.189, 3.308], [3.325, 7.568, 6.533], [7.89, 5.629, 3.556], [6.995, 8.063, 3.08], [2.678, 0.867, 2.403], [5.843, 3.928, 6.259], [9.129, 5.614, 8.474], [6.072, 1.206, 2.579], [7.747, 4.639, 0.602], [1.248, 2.596, 3.439], [6.053, 0.122, 7.196], [5.878, 2.286, 5.926], [0.431, 2.397, 0.652], [6.783, 5.028, 8.055], [7.335, 7.304, 7.651], [1.589, 6.673, 4.777], [2.671, 5.627, 8.782], [6.719, 3.601, 4.63], [0.719, 5.623, 1.917], [8.275, 5.225, 6.019], [6.76, 8.901, 0.41], [3.101, 1.918, 0.672], [6.905, 2.409, 8.591]], "C": [[6.036, 6.036, 5.256], [0.248, 8.181, 1.923], [4.646, 3.634, 8.439], [2.031, 6.645, 6.28], [4.073, 4.748, 1.944], [2.701, 3.169, 3.488], [9.023, 3.369, 3.168], [1.701, 7.922, 3.864], [4.392, 2.437, 9.118], [8.847, 2.485, 7.015], [7.434, 0.487, 5.123], [6.795, 1.133, 6.366], [7.996, 5.807, 7.41], [5.493, 0.232, 8.661], [0.889, 5.346, 4.44], [1.506, 5.341, 6.725], [3.472, 8.188, 0.438], [2.472, 7.017, 0.337], [6.352, 5.41, 0.377], [7.837, 3.123, 0.673], [8.229, 2.917, 4.414], [7.781, 1.551, 7.431], [4.39, 2.08, 5.521], [1.323, 7.733, 8.803], [0.528, 1.107, 8.766], [8.785, 5.818, 0.83], [1.414, 4.992, 8.115], [5.522, 1.62, 8.961], [4.492, 8.27, 8.702], [6.292, 7.459, 5.457], [1.327, 7.541, 2.509], [3.985, 4.923, 8.446], [0.197, 8.793, 6.774], [5.074, 2.224, 2.898], [6.771, 0.08, 1.964], [0.726, 2.357, 7.988], [4.154, 6.966, 3.371], [6.026, 3.597, 7.782], [5.206, 5.306, 6.104], [2.797, 0.312, 0.942], [3.645, 2.038, 2.751], [0.168, 4.943, 3.209], [3.908, 0.835, 5.612], [8.353, 2.585, 1.902], [5.488, 3.504, 3.572], [1.931, 3.038, 0.871], [4.683, 7.364, 7.523], [6.013, 7.806, 6.858], [7.901, 8.273, 8.768], [5.083, 4.688, 2.982], [7.216, 5.163, 4.869], [2.032, 6.481, 1.78], [1.367, 1.067, 3.31], [0.729, 4.633, 5.686], [3.549, 8.741, 5.533], [6.895, 8.354, 4.607], [6.973, 6.569, 2.726], [8.602, 0.358, 7.956], [7.851, 1.263, 2.511], [0.902, 0.031, 4.191]]}}, "run_times": ["melt and quenches on learned NEPs in LAMMPS, and an anneal on PET-MAD-S 1.6, 6 runs (98 to 102 atoms): 4,433 to 4,690 s each on 4 vCPUs (AMD EPYC).", "r²SCAN+rVV10 relaxation in VASP, 6 runs (98 to 102 atoms): 345 to 761 s each on 16 vCPUs (AMD EPYC, Intel Xeon).", "r²SCAN response to a field in VASP, 2 runs (98 to 102 atoms): 916 to 1,104 s each on 16 vCPUs (AMD EPYC).", "r²SCAN+rVV10 force constants in VASP, 2 runs (98 to 102 atoms): 448 to 621 s each on 16 vCPUs (AMD EPYC, Intel Xeon).", "r²SCAN+rVV10 elastic constants in VASP, 5 runs (98 to 102 atoms): 506 to 1,018 s each on 16 vCPUs (AMD EPYC).", "HSE06 levels in VASP, 4 runs (98 to 102 atoms): 45 to 81 s each on 16 vCPUs (AMD EPYC, Intel Xeon).", "r²SCAN optical spectrum in VASP, 4 runs (98 to 102 atoms): 149 to 247 s each on 16 vCPUs (Intel Xeon).", "r²SCAN response to a field in VASP, with no result, 2 runs: 3,179 to 3,628 s each on 16 vCPUs (AMD EPYC).", "r²SCAN+rVV10 elastic constants in VASP, with no result: 279 s on 16 vCPUs (AMD EPYC)."]}